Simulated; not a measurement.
{"formula": "Tl2TiSi3O9", "space_group": "P6_3/m", "property": "relaxed structure and formation energy", "method": {"name": "r²SCAN", "program": "our DFT code", "known_error": "On oxides and halides in our tests, it missed measured formation enthalpies by 0.07 eV per atom and volumes by 1% on average. Its competing phases and elements may have used any of our builds. Put on one zero, their energies agreed within 0.13 meV per atom in nine of ten, but about one magnetic run in fifty ended in another state."}, "notes": ["A learned potential took the relaxation's first steps, and DFT finished it. No distortion of lower symmetry was looked for, except any that an order of spins or orbitals brings, so the crystal may be unstable against one.", "The values with spin–orbit coupling rest on a further run, with no atom moved. All the others leave it out. In our tests on six compounds, our DFT code and VASP differed by 0.01 eV per atom on average in the coupling's effect on the formation energy.", "The hull is built from a list of measured and predicted phases of these elements, in the same method. Most of those were relaxed by a learned potential and then loosely by DFT, which in a few left the potential's cell as it was.", "In our tests the cohesive energies of 22 transition metals missed by 0.4 eV per atom on average, and a compound carries its elements' errors in proportion.", "Without spin–orbit coupling, which lowers free atoms of Tl, Pb, Bi and Po, the cohesive energy is too high.", "A label such as O1 counts that element's sites, in the structure's order.", "The formation energy is relative to hcp Tl, ω-Ti (lower in r²SCAN than its usual form), diamond Si and O₂ molecules.", "Our list of phases has no other structure of this formula, so none was compared.", "In a wide-gap oxide of Ti, V, Nb, Ta, Mo or W, the gap in r²SCAN is typically 0 to 15% below the measured edge of absorption, by our tests."], "values": {"formation_energy_eV_per_atom": -2.677, "energy_above_hull_meV_per_atom": 0, "cohesive_energy_eV_per_atom": 5.9, "band_gap_eV": 3.33, "gap_is_direct": false, "least_direct_gap_eV": 3.36, "density_g_per_cm3": 5.58, "volume_Å3_per_atom": 13.58, "magnetic_order": "none", "formation_energy_with_spin_orbit_eV_per_atom": -2.651, "band_gap_with_spin_orbit_eV": 3.27, "least_direct_gap_with_spin_orbit_eV": 3.31, "dimensions_of_bonding": 3, "is_polar": false, "nearest_neighbours_Å": {"Si–O": 1.6, "Ti–O": 1.96, "Tl–O": 2.88}, "neighbours": {"Tl": "12 O at 2.88 to 3.44 Å", "Ti": "6 O at 1.96 Å [TiO₆ octahedron]", "Si": "4 O (2 at 1.60, 1 at 1.64 and 1 at 1.66 Å) [SiO₄ tetrahedron, angles 106 to 116°]", "O1": "2 Si at 1.64 and 1.66 Å (134° apart) and 4 Tl (2 at 3.15 and 2 at 3.44 Å)", "O2": "1 Si at 1.60 Å, 1 Ti at 1.96 Å (Si–O–Ti 144°) and 2 Tl at 2.88 and 3.12 Å"}, "shortest_distances_of_other_pairs_Å": {"Si–Si": 3.04, "Ti–Si": 3.38, "Tl–Si": 3.55, "Tl–Tl": 3.8}, "lowest_mixture_of_other_formulas": [{"formula": "Tl4Si5O12", "space_group": "C2/c", "share_of_atoms": 0.447, "formation_energy_eV_per_atom": -2.42, "structure_is_from": "the Materials Project"}, {"formula": "Tl2TiSi6O15", "space_group": "Cc", "share_of_atoms": 0.374, "formation_energy_eV_per_atom": -2.804, "structure_is_by_analogy": true}, {"formula": "Tl2Ti6O13", "space_group": "C2/m", "share_of_atoms": 0.179, "formation_energy_eV_per_atom": -2.98, "structure_is_by_analogy": true}], "energy_above_that_mixture_meV_per_atom": -13}, "structure": {"cell": {"a": 6.872, "c": 9.964}, "sites": [["Tl", "4f", "1/3", "2/3", 0.0593], ["Ti", "2b", 0, 0, 0], ["Si", "6h", 0.379, 0.1323, 0.25], ["O", "6h", 0.4919, 0.4072, 0.25], ["O", "12i", 0.026, 0.7818, 0.6132]], "relaxed_in": "r²SCAN", "before_relaxation": {"source": "a guess, made by putting other elements into another crystal's structure, and relaxing or resizing it with learned potentials", "space_group": "P6_3/m", "cell": {"a": 6.883, "c": 9.962}, "sites": [["Tl", "4f", "1/3", "2/3", 0.0616], ["Ti", "2b", 0, 0, 0], ["Si", "6h", 0.3789, 0.1334, 0.25], ["O", "6h", 0.4927, 0.4082, 0.25], ["O", "12i", 0.0267, 0.7825, 0.6134]]}}, "notes_on_the_results": {"notes": ["Through its 12 O, Tl shares faces with 5 Tl and 3 Si, edges with 3 Ti and 3 Si, and corners with 6 Tl and 3 Si. Through its 6 O, Ti shares edges with 6 Tl, and corners with 6 Si. Through its 4 O, Si shares faces with 2 Tl, edges with 2 Tl, and corners with 2 Tl, 2 Ti and 2 Si (Si–O–Si 134°).", "The relaxed crystal is itself among the listed phases, one built by analogy with a form of Tl₂TiGe₃O₉.", "No moments survive from a start with parallel spins.", "The band gap is indirect, from M to Γ. The least direct gap lies at M."]}, "run_times": {"relaxation_and_ground_state": ["The learned potential PET-MAD, first guess at the structure, which DFT may not use (30 atoms): 15 s on 4 vCPUs (AMD EPYC).", "Our DFT code, r²SCAN single point (30 atoms, 48 k-points, spin-polarised): 11 s on 16 vCPUs (Intel Xeon).", "Our DFT code, r²SCAN single point (30 atoms, 18 k-points): 22 s on 4 vCPUs (Intel Xeon).", "Our DFT code, r²SCAN relaxation, 2 runs (30 atoms): 9 s (48 k-points, 5 steps) and 10 s (144 k-points, 2 steps) on 16 vCPUs (Intel Xeon).", "Our DFT code, r²SCAN single point with band energies, 2 runs (30 atoms, 48 k-points): 13 s (bands at 10 k-points) and 17 s (bands at 38 k-points) on 16 vCPUs (Intel Xeon).", "Our DFT code, r²SCAN+SOC single point with band energies (30 atoms, 18 k-points, bands at 8 k-points): 27 s on 16 vCPUs (Intel Xeon).", "Together these used 26 vCPU-minutes."]}}